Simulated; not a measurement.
{"title": "Diffusion of Ni through TiC, by Ti vacancies", "method": "Plane-wave PAW DFT in our DFT code, in a neutral periodic cell of the ideal crystal, of fixed size, at 0 K, with no zero-point energy or spin–orbit coupling. The learned potential PET-OMat-S 1.0 proposed starting structures, and gives none of the values. r²SCAN relaxed them with quicker settings: a 2×2×2 k-mesh, a smearing of 0.2 eV, coarser grids, larger cores for a host's late metals, and plane waves that fade out around 390 eV. r²SCAN's energies are single points at those structures, on a 6×6×6 mesh (interpolated from a coarser one) with that cutoff at 510 eV and a search for lower electronic and magnetic states, and are extrapolated from a smearing of 0.1 eV to none. PBEsol, RPBE and optB86b-vdW gave single points on the coarse mesh, with spin only where r²SCAN has moments and with those structures stretched to each one's own lattice, and take r²SCAN's correction for the mesh.", "search": "The potential found 79 forms and tried 204 paths between them. r²SCAN then made 40 relaxations, screened the saddles that could matter by single points, and made 20 climbing-image elastic bands, from bent starts. No saddle's vibrations were calculated. The search allows one vacancy, within 5.6 Å of the guest, and at most one host atom on a wrong site, so it leaves out clusters of vacancies. This is diffusion through the perfect lattice, while in a real film grain boundaries are often much faster.", "definitions": "The migration barrier is the highest saddle of the lowest path found on which the guest can travel without end, over the defect's lowest form. The pair has to travel as a whole, so the vacancy must also get round the guest, or leave it and come back. A binding energy is positive where the two attract. The activation energies are the highest saddle over the lone guest on its site, with and without the cost of making the vacancy, and hold at low temperature while few guests are paired. But where a vacancy costs less than the binding energy, most guests on these sites are paired in equilibrium, so the one with equilibrium vacancies counts from the pair, and equals the migration barrier. Clusters aren't allowed for. A guest that prefers another sort of site has to pay that difference too. A removed host atom goes to a reservoir at either of two limits. Each is where the host meets that pure element (hexagonal close-packed Ti; diamond) or, if that comes first, where the other element's vacancies cost nothing. Each method has its own limits, which are named as in r²SCAN. These are outer bounds, which ignore antisites, the host's other compounds and any that the guest would form. A relaxation volume is by how much the defect would swell a free crystal, and directions are on the conventional cell's three axes.", "known_errors": "Against measurements, the main method's activation energies with equilibrium vacancies, taken at a pure element's chemical potential or midway between the two and not at these records' narrower limits, were 51% off on average (2.25 eV, and at worst 101% too high, for Mo in MoSi₂) for 10 cases in TiC, ZrC, NbC, NiAl, MoSi₂, TiSi₂, CoSi₂ and TiN, and 9 were too high. That misses our mark for the values. The other functionals erred alike. The cell's size and the search's limits explain a part. The rest, which wasn't tested, is probably that real samples are off stoichiometry, and diffuse by clusters of defects or along boundaries. So diffusion in a real film may be many decades faster. The barrier wasn't checked apart from the other terms. In tests, a final mesh 1.6 times as dense moved 9 barriers by 0.01 eV on average (0.4% of their size, and 0.03 eV at most), and 21 vacancies' formation energies by 0.03 eV on average (1.4% of their size, and 0.13 eV at most). Cells of twice the size moved 14 barriers by 0.09 eV on average (3.0% of their size, and 0.39 eV at most), and 12 vacancies' formation energies by 0.07 eV on average (2.3% of their size, and 0.29 eV at most). VASP in our DFT code's place moved 7 barriers by 0.01 eV on average (0.3% of their size, and 0.02 eV at most), and 4 vacancies' formation energies by 0.01 eV on average (0.3% of their size, and 0.02 eV at most). The search can miss a lower path or form. Of 53 routes that a test searched again, twice as hard and with other potentials, 4 ended with a saddle or a resting form over 0.1 eV lower, and 2 with one that much higher, by up to 23% of the barrier. Binding energies are less sure in proportion. The denser mesh moved 7 of them by 0.03 eV on average (9% of their size, and 0.06 eV at most), and the larger cells moved 10 by 0.04 eV (10%, and 0.14 eV at most).", "host": {"name": "TiC", "structure": "rock salt", "space_group": "Fm-3m (225)", "r²SCAN lattice constants, Å": [4.328, 4.328, 4.328], "r²SCAN bulk modulus, GPa": 263, "supercell": "128 sites, at least 12.24 Å from their images", "formation energy, eV per atom": {"r²SCAN": -1.04, "PBEsol": -0.93, "RPBE": -0.88, "optB86b-vdW": -0.97}, "r²SCAN mean Bader charges, e": {"Ti": 1.79, "C": -1.79}, "r²SCAN chemical potentials, in eV from the pure elements'": {"Ti-rich (where C vacancies cost nothing)": {"Ti": -1.29, "C": -0.8}, "C-rich": {"Ti": -2.09, "C": 0.0}}}, "no_result": "The search found no path on which this defect travels without end.", "the lowest form, in r²SCAN": {"form": "The guest is on a site of Ti, 0.3 Å from its centre. Empty or shared sites: C (2.4 Å from the guest), C (2.4 Å from the guest), Ti (3.4 Å from the guest). An atom of C (3.9 Å from the guest) lies off the sites, 1.46 Å from an atom of C. An atom of C (3.9 Å from the guest) lies off the sites, 1.46 Å from an atom of C.", "guest's nearest atoms' distances, Å": {"C": [1.99, 1.99, 2.09, 2.09]}, "guest's Bader charge, e": 0.38, "guest's Bader volume, Å³": 13.2, "guest's moment, μB": 0.0, "relaxation volume, Å³": -2.2, "atoms around the guest (x y z from it, Å)": "C 0.00 -1.98 0.22; C 0.00 0.22 -1.98; C 2.06 0.25 0.25; C -2.06 0.25 0.25; Ti 0.00 -1.95 -1.95; Ti 2.12 -1.93 0.22; Ti -2.13 0.22 -1.94; Ti 2.13 0.22 -1.94; Ti -2.14 -1.94 0.22; Ti -0.01 -2.06 2.37; Ti 0.00 2.37 -2.07; Ti 2.22 2.36 0.21; Ti -2.23 0.21 2.36; Ti 2.22 0.19 2.38; Ti -2.23 2.38 0.19; C 2.15 -1.94 -1.94; C -2.15 -1.94 -1.94"}, "run_times": ["r²SCAN relaxation of the perfect supercell, in our DFT code (128 atoms): 61 s on 16 vCPUs (AMD EPYC).", "r²SCAN single points at the full cutoff, on the fine mesh with a search for lower electronic states, and on the coarse mesh, in our DFT code, 5 runs (127 to 128 atoms): 568 to 642 s each on 32 vCPUs (AMD EPYC).", "single points in PBEsol, RPBE, optB86b-vdW, in our DFT code, 4 runs (127 to 128 atoms): 101 to 262 s each on 8 vCPUs (AMD EPYC).", "relaxations of a reference crystal or molecule in each functional, in our DFT code, 8 runs (1 to 8 atoms): 5 to 18 s each on 8 vCPUs (AMD EPYC).", "a search for forms and paths with the learned potential PET-OMat-S 1.0, which only proposes structures (127 atoms): 4,431 s on 8 vCPUs (AMD EPYC).", "a stretch of the search for the lowest path, which is many r²SCAN relaxations and elastic bands, in our DFT code, 7 runs (127 atoms): 1,349 to 4,154 s each on 16 vCPUs (AMD EPYC).", "a search for single sites' forms with the learned potential PET-OMat-S 1.0, which only proposes structures, 2 runs (127 to 128 atoms): 79 to 456 s each on 4 vCPUs (AMD EPYC, Intel Xeon).", "r²SCAN relaxations of one site, in our DFT code, 2 runs (127 to 128 atoms): 320 to 619 s each on 8 vCPUs (AMD EPYC)."]}